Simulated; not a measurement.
{"formula": "C20H20Cl4I2N4", "space_group": "P-1", "property": "band gap under pressure", "method": {"name": "r²SCAN+rVV10, from cells of slightly less and more volume with the shape and atoms relaxed, at 0 K", "program": "dft", "known_error": "In our tests of r²SCAN on nine mostly stiff crystals without moments, the gap's dE/d ln V was on average 1.0 eV from the measured one and its dE/dP 7 meV per GPa, though a soft crystal's error per GPa can be many times that."}, "notes": ["Its molecules, chains or layers are only weakly bound to one another, so the modulus, and any slope per GPa, is rough.", "The slopes leave out spin–orbit coupling, which can change them.", "The remaining notes are on the crystal's structure and ground state.", "In a crystal of molecules, the gap in r²SCAN+rVV10 was typically 35 to 45% narrower than by G₀W₀ in our tests."], "caution": "Some of these results are doubtful; see the notes after them.", "values": {"gap_slope_with_pressure_meV_per_GPa": -67.2, "gap_slope_with_log_volume_eV": 0.8, "least_direct_gap_slope_with_log_volume_eV": 0.34, "hydrostatic_bulk_modulus_GPa": 12.0}, "structure": {"cell": {"a": 8.049, "b": 9.145, "c": 9.54, "alpha": 101.8, "beta": 108.59, "gamma": 112.65}, "sites": [["C", "2i", 0.0699, 0.3837, 0.01], ["C", "2i", 0.0619, 0.8813, 0.7142], ["C", "2i", 0.129, 0.3728, 0.528], ["C", "2i", 0.1365, 0.6784, 0.0705], ["C", "2i", 0.1234, 0.8819, 0.4725], ["C", "2i", 0.1676, 0.4676, 0.6825], ["C", "2i", 0.2046, 0.5597, 0.0795], ["C", "2i", 0.2436, 0.4623, 0.4583], ["C", "2i", 0.3094, 0.638, 0.7547], ["C", "2i", 0.3807, 0.6333, 0.541], ["H", "2i", 0.0615, 0.1038, 0.2724], ["H", "2i", 0.0233, 0.8638, 0.354], ["H", "2i", 0.0858, 0.4099, 0.7443], ["H", "2i", 0.1013, 0.8111, 0.7871], ["H", "2i", 0.1917, 0.0072, 0.7605], ["H", "2i", 0.2278, 0.3993, 0.3421], ["H", "2i", 0.2271, 0.8362, 0.4597], ["H", "2i", 0.2103, 0.0181, 0.5441], ["H", "2i", 0.3416, 0.7124, 0.8737], ["H", "2i", 0.4693, 0.7035, 0.4882], ["N", "2i", 0.01, 0.7947, 0.5488], ["N", "2i", 0.4145, 0.7227, 0.6865], ["I", "2i", 0.3412, 0.948, 0.1778], ["Cl", "2i", 0.1633, 0.2433, 0.0241], ["Cl", "2i", 0.4578, 0.6267, 0.1745]], "relaxed_in": "r²SCAN+rVV10", "starting_structure": "a measured one from the Crystallography Open Database"}, "ground_state": {"method": "r²SCAN+rVV10", "program": "dft", "energy_above_hull_meV_per_atom": 326, "band_gap_eV": 2.83, "band_gap_with_spin_orbit_eV": 2.84, "magnetic_order": "none"}, "notes_on_the_results": {"notes": ["With 2% less and more volume (steps of 0.02 in ln V), and the shape and atoms relaxed, the pressure changes by +0.26 and −0.22 GPa, which is a bulk modulus of 12.0 GPa. Each 1% of volume changes a by 0.50%, b by 0.06% and c by 0.46%, and the angles too.", "The r²SCAN+rVV10 gap changes by −16 meV when squeezed and by +16 meV when stretched, so dE/d ln V is 0.80 eV and dE/dP is −67.2 meV per GPa.", "The least direct gap changes by −7 meV when squeezed and by +7 meV when stretched, so its dE/d ln V is 0.34 eV and its dE/dP is −28.1 meV per GPa.", "A slope of under 1 eV in the volume is within the method's error, so even its sign is unsure."]}, "run_times": {"this_property": ["r²SCAN+rVV10 relaxation in a fixed cell, 11 runs (50 atoms, 80 k-points): from 45 s (1 step) to 3.2 min (9 steps) on 16 vCPUs (Intel Xeon), summing to 23 min.", "r²SCAN+rVV10 single point with band energies, 3 runs (50 atoms, 3×3×3 k-mesh): from 30 s (bands at 65 k-points) to 46 s (bands at 66 k-points) on 16 vCPUs (Intel Xeon), summing to 1.9 min.", "Together these used 6.7 vCPU-hours."]}}